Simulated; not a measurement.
{"formula": "La3As2Te", "space_group": "P-3m1", "property": "Bader charges", "method": {"name": "r²SCAN+rVV10, with Bader's analysis of the density", "program": "our DFT code", "known_error": "In our tests on over 100 crystals, our DFT code's and VASP's mean charges of an element differed by 0.01 e in the median, and by about 0.3 e at most, in perchlorates, where our DFT code's match a calculation with all the electrons."}, "notes": ["A Bader charge is not an oxidation state: in a salt it's usually smaller, and in an alloy it also counts how the atoms share the space.", "Our own script averages the atoms' charges, and gives any maximum of the density on a bond between two like atoms of a non-metal or metalloid to those atoms.", "Electrons between the atoms, as in an electride, count as an atom's unless the density has a maximum there.", "The values leave out spin–orbit coupling."], "structure": {"cell": {"a": 4.409, "c": 10.979}, "sites": [["La", "1a", 0, 0, 0], ["La", "2d", "1/3", "2/3", 0.3095], ["As", "2d", "1/3", "2/3", 0.8377], ["Te", "1b", 0, 0, 0.5]], "relaxed_in": "r²SCAN+rVV10", "starting_structure": "a calculated one from the Open Quantum Materials Database"}, "values": {"mean_charges_e": {"La": 1.61, "As": -1.76, "Te": -1.32}, "mean_basin_volumes_Å3": {"La": 23.6, "As": 35.7, "Te": 42.7}}, "ground_state": {"method": "r²SCAN+rVV10", "program": "our DFT code", "energy_above_hull_meV_per_atom": 0, "magnetic_order": "none"}, "run_times": {"this_property": ["Our DFT code, r²SCAN+rVV10 single point with Bader charges (6 atoms, 605 k-points): 19 s on 4 vCPUs (AMD EPYC)."]}}